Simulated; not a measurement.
{"formula": "NaBF4", "space_group": "Cmcm", "property": "Seebeck coefficient against doping and temperature", "of": {"carriers": "electrons"}, "method": {"name": "Boltzmann equation at a constant relaxation time, on HSE06's bands with spin–orbit coupling, as our own script fitted them to its levels and r²SCAN's", "program": "The DFT code and BoltzTraP2 26.3.1", "known_error": "In our only tests with gaps over 1 eV in r²SCAN, on three oxides and TiCoSb, whose gaps reach 2.2 eV, it fell short of all 14 measured coefficients, typically by a third."}, "notes": ["BoltzTraP2 interpolated the bands from 141 k-points that symmetry leaves distinct, and misses further points near the edges by about 1 meV.", "Each mass is that of one parabolic band with as many electrons and the same conductivity or Seebeck coefficient.", "The values without an axis are for grains of all orientations side by side.", "While one sign of carrier conducts, the coefficient depends on how the relaxation time changes with energy, and not on its length. The second set of values has scattering in proportion to the density of states, which in doped crystals missed measurements by more, nearly always falling short, and sometimes had the wrong sign.", "The highest power factor is sought among the dopings of 10¹⁷ to 10²¹ per cm³ that give the coefficient the carriers' own sign, and leave the Fermi level within 0.5 eV of the gap.", "Doping only moves the Fermi level in the static crystal's bands, which is crude at 10²¹ per cm³. Phonon drag and polarons are left out, and whether the crystal can be so doped or so heated isn't calculated.", "The remaining notes are on the crystal's structure and ground state.", "The gap of a halide in r²SCAN is typically 25 to 35% too narrow, by our tests."], "caution": "Some of these results are doubtful; see the notes after them.", "structure": {"cell": {"a": 6.772, "b": 6.082, "c": 6.77}, "sites": [["Na", "4c", 0, 0.1481, 0.25], ["B", "4c", 0, 0.6515, 0.25], ["F", "8f", 0, 0.213, 0.5824], ["F", "8g", 0.1679, 0.5174, 0.25]], "relaxed_in": "r²SCAN", "starting_structure": "a measured one from the Crystallography Open Database"}, "values": {"net_doping_per_cm3": [1e+18, 1e+19, 1e+20, 1e+21], "seebeck_coefficient_microvolt_per_K": {"300 K": [-434, -241, -84, null], "600 K": [-524, -327, -146, null], "900 K": [-576, -379, -191, null]}, "seebeck_coefficient_with_scattering_by_density_of_states_microvolt_per_K": {"300 K": [-386, -198, -58, null], "600 K": [-477, -282, -110, null], "900 K": [-530, -333, -150, null]}, "seebeck_coefficient_by_axis_microvolt_per_K": {"a": {"300 K": [-434, -241, -84, null], "600 K": [-524, -327, -146, null], "900 K": [-576, -379, -191, null]}, "b": {"300 K": [-434, -241, -84, null], "600 K": [-524, -327, -146, null], "900 K": [-576, -379, -191, null]}, "c": {"300 K": [-434, -241, -84, null], "600 K": [-524, -327, -146, null], "900 K": [-577, -379, -191, null]}}, "conductivity_over_relaxation_time_1e18_per_ohm_m_s": {"300 K": [0.044, 0.44, 4.4, null], "600 K": [0.044, 0.44, 4.3, null], "900 K": [0.043, 0.43, 4.3, null]}, "conductivity_over_relaxation_time_by_axis_1e18_per_ohm_m_s": {"a": {"300 K": [0.044, 0.44, 4.4, null], "600 K": [0.044, 0.44, 4.3, null], "900 K": [0.043, 0.43, 4.3, null]}, "b": {"300 K": [0.044, 0.44, 4.4, null], "600 K": [0.044, 0.44, 4.3, null], "900 K": [0.043, 0.43, 4.3, null]}, "c": {"300 K": [0.044, 0.44, 4.4, null], "600 K": [0.044, 0.44, 4.4, null], "900 K": [0.043, 0.43, 4.3, null]}}, "fermi_level_above_the_conduction_band_bottom_eV": {"300 K": [-0.06, 0.0, 0.12, null], "600 K": [-0.18, -0.06, 0.1, null], "900 K": [-0.33, -0.14, 0.07, null]}, "conductivity_mass_in_electron_masses": {"300 K": [0.64, 0.64, 0.64, null], "600 K": [0.64, 0.64, 0.65, null], "900 K": [0.65, 0.65, 0.66, null]}, "seebeck_mass_in_electron_masses": {"300 K": [0.63, 0.63, 0.63, null], "600 K": [0.63, 0.63, 0.63, null], "900 K": [0.63, 0.63, 0.64, null]}, "highest_power_factor_over_relaxation_time_1e10_W_per_m_K2_s": {"300 K": 3.3, "600 K": 9.3, "900 K": 17}, "doping_at_that_power_factor_per_cm3": {"300 K": 4e+19, "600 K": 1e+20, "900 K": 2e+20}, "seebeck_coefficient_at_that_power_factor_microvolt_per_K": {"300 K": -130, "600 K": -131, "900 K": -131}, "gap_of_these_bands_eV": 10.54}, "ground_state": {"method": "r²SCAN", "program": "dft", "energy_above_hull_meV_per_atom": 0, "magnetic_order": "none"}, "notes_on_the_results": {"notes": ["The bands are r²SCAN's, corrected by a fit to HSE06's own levels at 58 k-points. Near the edges the fit misses a point that is left out of it by about 1 meV, on average.", "The bands have a gap of 10.54 eV, against a gap of 9.11 eV in r²SCAN with spin–orbit coupling.", "Within 0.3 eV of their bottom, the conduction bands have minima at Γ (one valley).", "A null Seebeck coefficient at one doping is where the Fermi level would lie over 0.5 eV beyond the gap, which wasn't calculated."]}, "run_times": {"this_property": ["r²SCAN+SOC single point with band energies, 5 runs (12 atoms, 72 k-points): from 7 s (bands at 12 k-points) to 12 s (bands at 83 k-points) on 16 vCPUs (AMD EPYC), summing to 47 s.", "Gaussian-process model of a hybrid's correction to the bands, 3 runs: 1 to 2 s each on 4 vCPUs (Intel Xeon), summing to 5 s.", "HSE06+SOC single point with band energies, 2 runs (12 atoms, 32 k-points, light settings): 51 s (bands at 20 k-points) and 54 s (bands at 26 k-points) on 16 vCPUs (AMD EPYC).", "BoltzTraP2, band interpolation and Boltzmann transport (12 atoms, 13 bands, 141 irreducible k-points): 8 s on 4 vCPUs (Intel Xeon).", "BoltzTraP2, band interpolation and search for valleys (12 atoms, 13 bands, 141 irreducible k-points): 3 s on 4 vCPUs (Intel Xeon).", "Together these used 42 vCPU-minutes."]}}